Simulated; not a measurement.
{"formula": "Zr0.975Si0.025O2", "space_group": "P2_1/c", "property": "random alloy", "of": {"alloy": "Zr1-xSixO2", "x": 0.025}, "method": {"name": "r²SCAN on a special quasirandom cell of 120 atoms, at 0 K and without the entropy of mixing; the gap is HSE06's without spin–orbit coupling, self-consistent on one k-point, plus what a dense mesh adds in the end members, and with degenerate band edges averaged", "program": "Our DFT code, and icet 4.0 for the arrangement"}, "notes": ["A point with no name holds a band edge of an end member, and in the alloy may lie on a valley's slope.", "In our tests two codes' mixing energies differed by up to 1.3 meV per atom, which here would be 0.16 eV in the interaction parameter.", "The cell holds a single Si atom, so it shows an isolated impurity and no clusters.", "The distances are means over each shared site's 7 nearest atoms.", "The formation energy is relative to ω-Zr (lower in r²SCAN than its usual form), diamond Si and O₂ molecules.", "Our list of phases has no other structure of this formula, so none was compared.", "Coordinates of k are in the reciprocal axes of the conventional cell."], "structure": {"cell": {"a": 5.148, "b": 5.194, "c": 5.356, "beta": 99.33}, "sites": [[{"Zr": 0.975, "Si": 0.025}, "4e", 0.2257, 0.0427, 0.2891], ["O", "4e", 0.049, 0.7439, 0.531], ["O", "4e", 0.4363, 0.179, 0.6442]], "relaxed_in": "r²SCAN", "starting_structure": "one between the relaxed ZrO2 and SiO2, both begun in the structure of ZrO2, which is a measured one from the Crystallography Open Database"}, "values": {"band_gap_eV": 5.25, "band_gap_with_spin_orbit_eV": 5.25, "gap_type": "indirect", "valence_top_at": "Γ", "conduction_bottom_at": "zone-boundary point k = (0.5, 0, 0)", "least_direct_gap_eV": 5.32, "gaps_to_the_conduction_edge_at_other_points_eV": {"near k = (0.45, 0, 0.14)": 5.26}, "bowing_at_this_x_eV": null, "end_members_gaps_in_this_structure_eV": {"ZrO2": 5.21}, "mixing_energy_meV_per_atom": 15.4, "interaction_parameter_eV_per_shared_site": 1.901, "formation_energy_eV_per_atom": -3.703, "density_g_per_cm3": 5.72, "volume_Å3_per_atom": 11.78, "volume_above_vegards_law_percent": 0.7, "mean_nearest_neighbour_distances_Å": {"Zr–O": 2.17, "Si–O": 2.05}}, "ground_state": {"method": "r²SCAN", "program": "our DFT code", "energy_above_hull_meV_per_atom": 22}, "repeats": [{"of": "a random alloy's supercell", "report": ["Where the record gives no value, any figure that this repeat has for it isn't a value either.", "VASP and our DFT code each calculated the alloy's cell and its end members' again in r²SCAN, with the atoms held. The cell had fewer k-points than for its values, whose error the two codes share.", "VASP's mixing energy is 0.2 meV per atom lower, and its forces on the cell differ by up to 0.01 eV/Å.", "On those k-points the cell's gap is 4.18 eV in VASP, and 4.19 in our DFT code. HSE06 wasn't repeated."], "run_times": {"this_calculation": ["Our DFT code, r²SCAN single point with band energies (120 atoms, 1 k-point, bands at 2 k-points): 13 s on 16 vCPUs (AMD EPYC).", "Our DFT code, r²SCAN single point with band energies, 2 runs (12 atoms, bands at 2 k-points): 10 s (420 k-points) and 14 s (280 k-points) on 4 vCPUs (AMD EPYC)."]}}], "notes_on_the_results": {"notes": ["The bowing has no value, since the end members' structures differ too much. Taken as they stand, the gaps would give 3.12 eV.", "That figure is of the gap from Γ to zone-boundary point k = (0.5, 0, 0), which is 5.21 eV in ZrO2 and 10.01 in SiO2.", "In the form that it relaxes to, SiO2 has a gap of 7.86 eV.", "SiO2 relaxes far from this structure, into space group Pbcn, and the mixing energy and Vegard's law are taken from that form.", "Among measured and predicted phases the hull is of ZrO2 (P2_1/c) and ZrSiO4 (I4_1/amd), and lies 7 meV per atom below those end members.", "The structure is the supercell's average, in ZrO2's symmetry, and the atoms lie up to 0.54 Å from its sites. A learned potential took the relaxation's first steps, and DFT finished it."], "on_the_method": {"known_error": "In our tests on crystals other than halides to which it gave 4 to 6 eV, HSE06 missed 14 measured band gaps by 0.4 eV on average, nearly always too narrow, and 28 edges of absorption by as much, either way."}}, "run_times": {"this_property": ["Our DFT code, r²SCAN single point, 7 runs (12 atoms): from 6 s (80 k-points) to 20 s (280 k-points) on 4 vCPUs, summing to 67 s.", "Our DFT code, r²SCAN relaxation, 5 runs (12 atoms): from 5 s (72 k-points, 2 steps) to 11 s (72 k-points, 5 steps) on 4 vCPUs, summing to 42 s.", "Our DFT code, r²SCAN relaxation (120 atoms, 2×2×2 k-mesh, 6 steps): 88 s on 16 vCPUs (AMD EPYC).", "Our DFT code, r²SCAN single point with band energies, 2 runs: 6 s (12 atoms, 72 k-points, bands at 148 k-points) and 18 s (120 atoms, 1 k-point, bands at 3 k-points) on 16 vCPUs.", "Our DFT code, r²SCAN single point with band energies, 6 runs (12 atoms): from 5 s (72 k-points, bands at 31 k-points) to 10 s (72 k-points, bands at 10 k-points) on 4 vCPUs, summing to 38 s.", "The learned potential PET-MAD, first guess at the structure, which DFT may not use (12 atoms): 15 s on 4 vCPUs (Intel Xeon).", "The learned potential PET-MAD, relaxations of the shaken end members, with the choice of their supercell (120 atoms): 41 s on 4 vCPUs (Intel Xeon).", "Our DFT code, HSE06 single point with band energies, 4 runs (12 atoms, bands at 4 k-points): from 7 s (40 k-points) to 18 s (10 k-points) on 16 vCPUs (AMD EPYC), summing to 41 s.", "icet and the learned potential PET-MAD, search for a special quasirandom structure, and its relaxation to start DFT from (120 atoms): 71 s on 4 vCPUs (Intel Xeon).", "Our DFT code, r²SCAN+SOC single point with band energies, 2 runs (12 atoms, 10 k-points, bands at 4 k-points): 7 to 9 s each on 4 vCPUs (AMD EPYC).", "Our DFT code, HSE06 single point with unfolded bands (120 atoms, 1 k-point, bands at 3 k-points): 19 min on 16 vCPUs (AMD EPYC).", "Together these used 6.1 vCPU-hours.", "Its runs, timed or not, include those on its pure end members."]}}